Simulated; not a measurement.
{"formula": "LiTaO3", "space_group": "R3c", "property": "dielectric response", "method": {"name": "r²SCAN perturbation theory, at 0 K", "program": "dft", "known_error": "In our tests against measurements, in r²SCAN, electronic permittivities under 5, in transition metals' compounds, were typically 10% off (4 crystals), and static ones from 20 to 40 were 16% off (20, mostly measured at room temperature)."}, "notes": ["The indices and the reflectance, at normal incidence, hold well below the gap and above the vibrations, and the polarisability is by Clausius and Mossotti's relation. A single permittivity is a mean over directions, and the single index and the reflectance follow from the mean electronic permittivity. The principal indices are listed lowest first, and the birefringence is their spread.", "Tensors have x along a and y in the plane of a and b, and a Born tensor is that of the atom at its site's listed position, with a row for each direction of the field.", "The listed frequencies are harmonic, at Γ and transverse, with each degenerate set given once. Stability away from Γ wasn't calculated.", "The static permittivity is for a cell that keeps its shape, so it leaves out any part from a piezoelectric strain.", "The values leave out spin–orbit coupling.", "The remaining notes are on the crystal's structure and ground state.", "In a wide-gap oxide of Ti, V, Nb, Ta, Mo or W, the gap in r²SCAN is typically 0 to 15% below the measured edge of absorption, by our tests.", "With spin–orbit coupling a gap in r²SCAN is usually too narrow, so it needn't be nearer the real one than the gap without."], "caution": "The crystal's structure or ground state is in some doubt; see the notes after the results.", "structure": {"cell": {"a": 5.137, "c": 13.801}, "sites": [["Li", "6a", 0, 0, 0], ["Ta", "6a", 0, 0, 0.2169], ["O", "18b", 0.0472, 0.3437, 0.2857]], "relaxed_in": "r²SCAN", "starting_structure": "a measured one from the Crystallography Open Database"}, "values": {"static_permittivity": 37.4, "electronic_permittivity": 4.63, "ionic_permittivity": 32.8, "refractive_index": 2.15, "principal_refractive_indices": [2.148, 2.148, 2.157], "birefringence": 0.009, "reflectance_below_the_gap": 0.133, "electronic_polarisability_Å3_per_formula_unit": 6.87, "static_permittivity_tensor": [[39.5, 0, 0], [0, 39.5, 0], [0, 0, 33.4]], "electronic_permittivity_tensor": [[4.61, 0, 0], [0, 4.61, 0], [0, 0, 4.65]], "born_charges_e": [{"site": "Li", "mean": 1.12, "tensor": [[1.16, 0.17, 0], [-0.17, 1.16, 0], [0, 0, 1.03]]}, {"site": "Ta", "mean": 7.15, "tensor": [[7.16, 1.43, 0], [-1.43, 7.16, 0], [0, 0, 7.14]]}, {"site": "O", "mean": -2.76, "tensor": [[-1.65, 0.17, 0.1], [0.21, -3.89, -1.79], [0.15, -1.76, -2.72]]}], "infrared_active_frequencies_cm-1": [145, 204, 215, 256, 266, 315, 368, 368, 383, 462, 586, 597, 668], "permittivity_that_each_adds": [14.6, 0.1, 8.52, 3.19, 0.02, 1.92, 0.05, 1.53, 0.14, 0.07, 1.72, 0.99, 0.01], "other_optical_frequencies_cm-1": [182, 294, 389, 461, 917], "highest_polar_longitudinal_frequency_cm-1": 851}, "measured": ["The measured static permittivity is 41.7, in the basal plane, at constant strain, at about 296 K, from the permittivity at constant stress, on a single crystal (Kushibiki et al., Journal of Applied Physics, 2002).", "The measured refractive index is 2.111, for light of 2,000 nm polarised along c, by minimum deviation in a prism, on a single crystal (Bond, Journal of Applied Physics, 1965).", "The measured refractive index is 2.107, for light of 2,000 nm polarised in the basal plane, by minimum deviation in a prism, on a single crystal (Bond, Journal of Applied Physics, 1965).", "A static permittivity can change greatly with temperature where a phonon is soft.", "An index that is measured with visible or near-infrared light lies above its long-wavelength limit, and the more so the nearer the light is to the gap.", "Measured: electronic permittivity 4.75 (single crystal, at 500 nm, along c, square of index near 500 nm, not long-wavelength limit).", "Measured: electronic permittivity 4.527 (single crystal, along c, 300 K, polarized infrared reflectivity).", "Measured: electronic permittivity 4.5 (single crystal, in the basal plane, 300 K, infrared reflectivity fit).", "Measured: refractive index 2.176 (single crystal, n0).", "Measured: refractive index 2.1834 (single crystal, at 600 nm).", "Measured: size of the birefringence 0.006 (single crystal, at 589 nm).", "Measured: static permittivity 45 (single crystal).", "Measured: static permittivity 43 (298 K).", "Measured: static permittivity 41."], "ground_state": {"method": "r²SCAN", "program": "dft", "energy_above_hull_meV_per_atom": 0, "magnetic_order": "none"}, "notes_on_the_results": {"notes": ["Of the 32.8 that the ions add to the mean permittivity, 14.6 comes from the vibration at 145 cm⁻¹ (kinetic energy 55% Ta and 45% O), 8.52 from that at 215 cm⁻¹ (80% O and 16% Ta) and 3.19 from that at 256 cm⁻¹ (92% O). The polar vibrations' mean frequency, weighted by what each adds and taken over inverse squares, is 184 cm⁻¹.", "The lowest optical vibration's kinetic energy is 55% Ta and 45% O, and the highest one's 100% O.", "The remaining notes are on the crystal's structure and ground state.", "Learned potentials relaxed some other structures of this formula and put them higher, and DFT didn't calculate them, so one may still be lower."]}, "run_times": {"this_property": ["r²SCAN DFPT Γ-point phonons, permittivity and Born charges with their ground state (10 atoms, 108 k-points, 144-point k-mesh for the field's response in a reduced basis): 72 s on 16 vCPUs (AMD EPYC)."]}}